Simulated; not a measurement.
{"formula": "InAl4Sb5", "space_group": "Imm2", "property": "point defect", "of": {"defect": "Al on In's site"}, "method": {"name": "HSE06 supercell at one k-point, with the atoms held where r²SCAN+rVV10 left them after a search in PBEsol, and corrected for its size", "program": "VASP 6.6.1, with our DFT code for the band gap and the permittivities, and pydefect 0.10.1 for the correction", "known_error": "This sort of defect wasn't checked systematically, but donors' levels deeper than 0.1 eV were 0.3 eV from measured ones on average, and anion vacancies' 0.5 eV."}, "notes": ["Charges from +2 to −2 were calculated, in a supercell of 50 atoms whose images lie 10.8 Å apart. There, at one mean-value k-point, away from Γ, VASP relaxed 13 defect structures with PBEsol, and then, with r²SCAN+rVV10, the best at each charge that the defect held. A relaxation stops, often at its first step in the second functional, once it is predicted to gain under 4 meV more in the first or 8 meV in the second, and that gain is counted. One that runs out of steps may have up to 50 meV left. The size correction (after Kumagai and Oba) uses a static permittivity of 12.3.", "An electron that might trap itself beside it wasn't sought. Only the nearest neighbours are listed, so longer bonds may be left out.", "The remaining notes are on the crystal's structure and ground state.", "The gap in r²SCAN+rVV10 is typically 20 to 30% too narrow, by our tests.", "With spin–orbit coupling a gap in r²SCAN+rVV10 is usually too narrow, so it needn't be nearer the real one than the gap without."], "structure": {"cell": {"a": 4.401, "b": 22.021, "c": 6.23}, "sites": [["In", "2a", 0, 0, 0], ["Al", "4d", 0, 0.2021, 0.0005], ["Al", "4d", 0, 0.3975, 0.9989], ["Sb", "2b", 0, 0.5, 0.2244], ["Sb", "4d", 0, 0.1053, 0.2564], ["Sb", "4d", 0, 0.3, 0.2548]], "relaxed_in": "r²SCAN+rVV10", "starting_structure": "a calculated one, made by putting other elements into a structure from the Materials Project or the Crystallography Open Database and relaxing it with the learned potential PET-OMat"}, "values": {"host_band_gap_eV": 1.6, "stable_charges": [0], "transition_levels": []}, "ground_state": {"method": "r²SCAN+rVV10", "program": "our DFT code", "energy_above_hull_meV_per_atom": 3, "magnetic_order": "none"}, "notes_on_the_results": {"notes": ["VASP then ran HSE06 on one of the defect's structures and on the perfect cell, with the atoms held. Those are the states that were stable in r²SCAN or might become so, and the hybrid hasn't tested any other charge. The valence-band top is the perfect cell's highest level, moved by r²SCAN's step from its k-point to the true top, and the gap of 1.6 eV is HSE06's by our DFT code. These values leave out spin–orbit coupling, which narrows the ground state's gap by 0.18 eV.", "The defect is neutral at every Fermi level, with no level found in the gap. No positive state was found to be stable in the gap. No negative state was found to be stable in the gap.", "Counting from the valence-band top, the study from r²SCAN+rVV10's energies, in the same gap, has no level in the gap.", "At a charge of 0, it has 4 Sb at 2.66 to 2.69 Å, where In had 4 Sb at 2.80 Å."]}, "run_times": {"this_property": ["Our DFT code, r²SCAN single point, 2 runs (10 atoms): 10 s (25 k-points) and 25 s (120 k-points) on 4 vCPUs (Intel Xeon).", "Our DFT code, r²SCAN single point with band energies, 5 runs (10 atoms): from 6 s (25 k-points, bands at 7 k-points) to 62 s (25 k-points, bands at 63 k-points) on 4 vCPUs, summing to 1.8 min.", "Our DFT code, HSE06 single point with band energies (10 atoms, 64 k-points, bands at 3 k-points): 3.0 min on 16 vCPUs (AMD EPYC).", "Our DFT code, r²SCAN DFPT Γ-point phonons, permittivity and Born charges with their ground state (10 atoms, 80 k-points, 280-point k-mesh for the density and further k-points of its own for the field's response): 2.2 min on 16 vCPUs (AMD EPYC).", "pydefect, finite-size charge corrections, 12 runs: 2 to 3 s each on 4 vCPUs (AMD EPYC), summing to 29 s.", "Its runs, timed or not, include those on the perfect crystal, and the semilocal search for the defect's structures."]}}